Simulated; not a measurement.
{"formula": "RbMnF3", "space_group": "Pm-3m", "property": "the electronic and static permittivities, Born charges and optical vibrations at Γ", "method": {"name": "the dielectric response, starting from the crystal as relaxed in r²SCAN0", "program": "our DFT code", "run_in": "PBEsol+U", "as_run": ["Perturbation theory here doesn't take r²SCAN0 with spin, so the crystal was relaxed again in PBEsol+U, with a U of 3.9 eV on Mn. Its cell is then 1.9% larger, and its gap on the k-mesh is 4.22 eV."], "in_general": "Perturbation theory gives the electronic permittivity and Born charges, without dispersion corrections. Where it can't take the ground state's functional, the crystal is relaxed in another. Harmonic vibrations give the ions' part. Against measurements, r²SCAN's electronic permittivity was typically 5% off (HSE06's 2%), at worst 31% high or 66% low, and the top frequency 3%. Across 120 crystals, r²SCAN's static permittivity was typically 4% off below 20, and 21% above. Our DFT code gives the electrons' response and force constants. A repeat uses VASP. Our own scripts take slopes where VASP gives only forces or Berry phases, impose symmetry and sum rules, find the modes, and apply Gonze and Lee's formulas.", "caveats": ["In our tests on other crystals, without a U, PBEsol's electronic permittivity was typically 10% above measurement, and more at narrow gaps."]}, "notes": ["Perturbation theory here doesn't take r²SCAN0 with spin, so the crystal was relaxed again in PBEsol+U, with a U of 3.9 eV on Mn. Its cell is then 1.9% larger, and its gap on the k-mesh is 4.22 eV. In our tests on other crystals, without a U, PBEsol's electronic permittivity was typically 10% above measurement, and more at narrow gaps.", "Our DFT code calculated the response to a field and the vibrations at Γ by perturbation theory in PBEsol+U, for the relaxed crystal, in its magnetic order."], "structure": {"cell": {"a": 4.213}, "sites": [["Rb", "1a", 0, 0, 0], ["Mn", "1b", 0.5, 0.5, 0.5], ["F", "3c", 0, 0.5, 0.5]], "relaxed_in": "r²SCAN0", "starting_structure": "a calculated one from the Materials Project"}, "values": {"electronic_permittivity": 2.45, "static_permittivity": 9.3, "refractive_index": 1.565, "birefringence": 0, "lowest_optical_vibration_at_Γ_in_cm⁻¹": 96, "highest_vibration_at_Γ_without_the_longitudinal_shift_in_cm⁻¹": 374, "highest_vibration_at_Γ_with_the_longitudinal_shift_in_cm⁻¹": 457}, "notes_on_the_results": {"notes": ["Electronic permittivity ε∞, with the ions held: 2.45. Well below the gap and above the vibrations, the mean gives a refractive index of 1.565.", "Born charges in e, as means over directions: Rb +1.26, Mn +2.37, F −1.21 (principal values −1.77, −0.93 and −0.93).", "Static permittivity, with the ions free and the cell held: 9.28. Of the 6.83 that the ions add to the mean, 3.00 comes from the vibration at 177 cm⁻¹ (kinetic energy 60% F and 40% Mn), 2.96 from that at 96 cm⁻¹ (56% Rb, 26% F and 18% Mn) and 0.87 from that at 374 cm⁻¹ (85% F and 15% Mn). The polar vibrations' mean frequency, weighted by what each adds and taken over inverse squares, is 127 cm⁻¹.", "Optical vibrations at Γ, without the longitudinal shift, in cm⁻¹: 96* (×3), 133 (×3), 177* (×3), 374* (×3). Those marked * are infrared-active. The lowest one's kinetic energy is 56% Rb, 26% F and 18% Mn, and the highest one's 85% F and 15% Mn. With the field that a long polar wave brings, the highest frequency in any direction is 457 cm⁻¹, and that vibration's kinetic energy is 75% F and 24% Mn."]}, "run_times": {"this_calculation": ["Our DFT code, PBEsol+U single point, 2 runs (10 atoms, spin-polarised): 3 s (4×4×4 k-mesh) and 8 s (7×7×7 k-mesh) on 4 vCPUs (AMD EPYC).", "Our DFT code, PBEsol+U relaxation (10 atoms, 4×4×4 k-mesh, spin-polarised, 4 steps): 8 s on 4 vCPUs (AMD EPYC).", "Our DFT code, PBEsol+U single point with band energies, 2 runs (10 atoms, 7×7×7 k-mesh, spin-polarised): 9 s (bands at 12 k-points) and 10 s (bands at 33 k-points) on 4 vCPUs (AMD EPYC).", "Our DFT code, PBEsol+U DFPT Γ-point phonons, permittivity and Born charges with their ground state (10 atoms, 4×4×4 k-mesh, spin-polarised): 79 s on 4 vCPUs (AMD EPYC).", "Together these used 7.8 vCPU-minutes."]}}